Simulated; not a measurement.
{"formula": "KGe3As3", "space_group": "Pnma", "property": "spin–orbit splittings at the band edges", "method": {"name": "r²SCAN with spin–orbit coupling", "program": "dft", "known_error": "In our tests on 11 semiconductors with no atom heavier than tellurium, r²SCAN's split-off energies were typically 5% under the measured ones (in Carrier and Wei, arXiv:cond-mat/0403409), while its gaps are usually too narrow, and its spin splittings have had only one test against measurement (Sakano et al., arXiv:1205.3005)."}, "notes": ["The bands, and so the gap, were made self-consistent with spin–orbit coupling, with no atom moved.", "The crystal has an inversion, which with time reversal keeps every level twofold, so no band's spins are split.", "Coordinates of k are in the reciprocal axes of the conventional cell."], "caution": "The crystal's structure or ground state is in some doubt; see the notes after the results.", "values": {"r²SCAN_gap_without_the_coupling_eV": 0.92, "r²SCAN_gap_with_the_coupling_eV": 0.92, "valence_top_at": "near k = (0, 0.08, 0)", "conduction_bottom_at": "near k = (0.29, 0, 0.08)", "valence_spin_splitting_meV": 0, "valence_spin_splitting_coefficient_α_eV_Å": 0, "conduction_spin_splitting_meV": 0, "conduction_spin_splitting_coefficient_α_eV_Å": 0}, "structure": {"cell": {"a": 9.875, "b": 3.817, "c": 18.816}, "sites": [["K", "4c", 0.2367, 0.25, 0.0467], ["Ge", "4c", 0.0075, 0.25, 0.6305], ["Ge", "4c", 0.3267, 0.25, 0.3451], ["Ge", "4c", 0.3984, 0.25, 0.7457], ["As", "4c", 0.0231, 0.25, 0.8688], ["As", "4c", 0.1286, 0.25, 0.4203], ["As", "4c", 0.256, 0.25, 0.2221]], "relaxed_in": "r²SCAN+rVV10", "starting_structure": "a calculated one from the Materials Project"}, "ground_state": {"method": "r²SCAN+rVV10", "program": "dft", "energy_above_hull_meV_per_atom": 13, "magnetic_order": "none"}, "notes_on_the_results": {"notes": ["Without the coupling, neither edge is a threefold level that lies clear of the other bands, so no split-off energy is given.", "The remaining notes are on the crystal's structure and ground state.", "The crystal lies 13 meV per atom above another structure of this formula, one built by analogy with a form of KSi₃As₃, in space group Pbam.", "At its size, the gap in r²SCAN+rVV10 is typically 20 to 40% too narrow, by our tests, and can be under half the real one."]}, "run_times": {"this_property": ["r²SCAN single point (28 atoms, 12 k-points): 17 s on 4 vCPUs (AMD EPYC).", "r²SCAN single point (28 atoms, 72 k-points): 17 s on 16 vCPUs (AMD EPYC).", "r²SCAN single point with band energies, 2 runs (28 atoms, 32 k-points): 20 s (bands at 15 k-points) and 33 s (bands at 47 k-points) on 16 vCPUs (AMD EPYC).", "r²SCAN+SOC single point with band energies (28 atoms, 20 k-points, with a search for the band edges over many further k-points): 42 s on 16 vCPUs (AMD EPYC).", "Together these used 31 vCPU-minutes."]}}